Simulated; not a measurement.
{"formula": "TiBe12", "space_group": "I4/mmm", "property": "the elastic constants, and the bulk, shear and Young's moduli", "method": {"name": "small strains, starting from the crystal as relaxed in MS2", "program": "VASP 6.6.1", "run_in": "MS2", "as_run": ["VASP strained the relaxed crystal, in MS2."], "in_general": "The cell is strained slightly along each independent direction, its atoms are relaxed, and the elastic constants are read from the stresses, in the ground state's own method and magnetic order. The moduli are Hill's means for a dense polycrystal at 0 K. They say how a perfect crystal gives at first, and nothing of when it yields or breaks. Our DFT code, VASP or ABINIT gives the forces and stresses, and our own scripts fit the constants to them. Outside our DFT code they also relax the atoms, and they correct VASP's stress for its cutoff."}, "notes": ["VASP strained the relaxed crystal, in MS2."], "values": {"bulk_modulus_in_GPa": 130, "shear_modulus_in_GPa": 140, "Young's_modulus_in_GPa": 310}, "structure": {"cell": {"a": 7.308, "c": 4.128}, "sites": [["Ti", "2a", 0, 0, 0], ["Be", "8f", 0.25, 0.25, 0.25], ["Be", "8i", 0.3513, 0, 0], ["Be", "8j", 0.2828, 0.5, 0]], "relaxed_in": "MS2", "starting_structure": "a calculated one from the Materials Project"}, "notes_on_the_results": {"notes": ["Elastic constants in GPa (atoms relaxed under strains of about 2%, x along a and y in the plane of a and b): C₁₁ = 364, C₁₂ = −0.9, C₁₃ = 34.3, C₃₃ = 311, C₄₄ = 133, C₆₆ = 119.", "A polycrystal, by Hill's mean: bulk modulus 130 GPa, shear modulus 140 GPa, Young's modulus 310 GPa, Poisson's ratio 0.10."]}, "run_times": {"this_calculation": ["The learned potential PET-OMat, finite-difference Hessian to precondition DFT's relaxation, 4 runs (13 atoms): 12 s each on 4 vCPUs (AMD EPYC), summing to 48 s.", "VASP, MS2 relaxation in a fixed cell for the elastic constants, 4 runs (13 atoms, 14×14×14 k-mesh, 3 steps): 4.2 to 15 min each on 32 vCPUs, summing to 33 min.", "Together these used 18 vCPU-hours."]}}